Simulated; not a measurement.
{"formula": "AgCu3O2", "space_group": "R-3m", "property": "point defect", "of": {"defect": "Zn on Cu's site"}, "method": {"name": "r²SCAN supercell at one k-point, searched from several starting structures in PBEsol, relaxed in VASP, given its energies by single points in our DFT code, corrected for its size, and set against HSE06's band edges", "program": "VASP 6.6.1 for the supercells' structures, with our DFT code for their energies, our DFT code for the band edges and the permittivity, and pydefect 0.10.1 for the correction", "known_error": "Twenty donors' levels were 0.15 eV from measured ones on average, but the seven deeper than 0.1 eV were 0.4 off and the worst 1.4; formation energies were 0.5 eV off for Schottky and Frenkel pairs, nearly all in halides, and a like calculation of neutral oxygen vacancies was 0.8 eV off. All those tests but the oxygen vacancies' had VASP's energies for the supercells, and not our DFT code's. The cells weren't relaxed again in our DFT code, which would usually change the energies only slightly. A capture's relaxation and emission peak are more sensitive to that."}, "notes": ["Charges from +1 to −1 were calculated, in a supercell of 54 atoms whose images lie 9.8 Å apart. There, at one mean-value k-point, away from Γ, VASP relaxed nine defect structures with PBEsol, and then, with r²SCAN, the best at each charge that the defect held. A relaxation stops, often at its first step in the second functional, once it is predicted to gain under 4 meV more in the first or 8 meV in the second, and that gain is counted. One that runs out of steps may have up to 50 meV left. The size correction (after Kumagai and Oba) uses a static permittivity of 7.6 to 10.5 by axis.", "Only the nearest neighbours are listed, so longer bonds may be left out.", "The remaining notes are on the crystal's structure and ground state.", "r²SCAN binds monovalent Cu in oxides too weakly against divalent Cu and the metal, by about 0.1 eV for each Cu atom in our test against measurement. So it makes Cu₂O unstable against CuO and Cu, though the real one is stable.", "r²SCAN puts Cu's and Ag's filled d levels too high, so such a compound's gap is typically 0.8 to 1.5 eV too narrow, and can close."], "caution": "Some of these results are doubtful; see the notes after them.", "values": {"host_band_gap_eV": 1.95, "stable_charges": [1, 0], "further_charges_may_be_stable": true, "transition_levels": [{"charges": "+1/0", "above_valence_band_eV": 1.36, "below_conduction_band_eV": 0.59}], "formation_energy_with_fermi_level_at_valence_band_top_eV": {"+1": 0.56, "0": 1.92}, "formation_energy_with_fermi_level_in_mid_gap_eV": 1.53, "growth_for_these_energies": {"favours_the_defect": "most", "chemical_potentials_from_elements_at_0_K_eV": {"Zn": -1.73, "Cu": 0.0}, "in_equilibrium_with": ["the phases into which the crystal would decompose, in its place", "solid CuO from the Materials Project", "solid ZnO from the Materials Project"]}, "unpaired_electrons": {"+1": 0, "0": 1}, "capture_of_a_carrier": {"charge_before": 0, "captures": "hole", "zero_phonon_line_eV": 1.36, "relaxation_energy_eV": 0.12, "mean_phonon_energy_meV": 41, "huang_rhys_factor": null, "classical_barrier_to_nonradiative_capture_eV": null, "emission_peak_if_radiative_eV": 1.25, "emission_width_at_300_K_eV": 0.2}}, "structure": {"cell": {"a": 5.671, "c": 9.123}, "sites": [["Ag", "3a", 0, 0, 0], ["Cu", "9e", 0.5, 0, 0], ["O", "6c", 0, 0, 0.2457]], "relaxed_in": "r²SCAN", "starting_structure": "a calculated one from the Open Quantum Materials Database"}, "ground_state": {"method": "r²SCAN", "program": "our DFT code", "energy_above_hull_meV_per_atom": 77, "magnetic_order": "none"}, "notes_on_the_results": {"notes": ["Aligned by the mean electrostatic potential, HSE06's valence-band top lies 0.75 eV below r²SCAN's, and its conduction-band bottom 0.30 eV above r²SCAN's, whose gap is 0.91 eV with the supercell's settings. Unless it is said below, a deep level stays put while those edges move, so its depth changes by that edge's shift.", "The formation energies and levels are from single points in our DFT code with r²SCAN, at the same k-point, on the structures that VASP relaxed: the perfect cell's and the defect's at charges of +1, 0 and −1. The elements' energies are our DFT code's too, as the chemical potentials are. The structures, the spins, the orbitals that decide which states count and the relaxation that follows a capture are VASP's. So are r²SCAN's own gap and band edges above.", "At a charge of +1, it has 2 O at 1.86 to 1.89 Å, where Cu had 2 O at 1.82 Å, and lies 0.7 Å off the site. At a charge of 0, with one unpaired electron and 41% of the atoms' spin on two Cu, one Zn and one O, it has 2 O at 1.93 to 1.97 Å, where Cu had 2 O at 1.82 Å, and lies 0.9 Å off the site. At a charge of −1, it has 2 O at 1.96 to 2.03 Å, where Cu had 2 O at 1.82 Å, and lies 0.9 Å off the site.", "These energies put the crystal 77 meV per atom above its competing phases of other formulas, so it is taken as level with them, which narrows the chemical potentials' range or fixes them.", "At a charge of 0 the defect can capture a hole from the valence-band top, which frees 1.36 eV. The atoms then move, by 3.2 amu^½ Å in mass-weighted distance, and give 0.12 eV to phonons, so the emission peaks at 1.25 eV. Of that relaxation, 0.03 eV is the correction for the cell's size, mostly for the ions' polarisation beyond it. The motion and its forces are only those within the cell. By the forces that set off that motion, the phonons' mean energy is 41 meV. That makes the band 0.16 eV wide at half its height in the cold, and 0.20 eV at 300 K. The classical barrier to capture and the Huang–Rhys factor are too sensitive to the small forces that were left on the initial structure to be given. Any error in HSE06's gap passes into these energies. Stiff modes rule the phonons' mean energy, and far softer ones the atoms' motion, so a Huang–Rhys factor made from that energy couldn't be trusted. In our tests in GaN, this method's emission peaks were 0.15 to 0.9 eV too low.", "The energy at a charge of −1 turns on whether one of its orbitals shifts with a band edge from r²SCAN to HSE06, so neither that nor its levels are settled. Whether a charge more negative than 0 is stable isn't known, since that turns on an energy that this method can't give.", "These numbers aren't settled, and are only for information. With the Fermi level at the valence-band top, the formation energy came out at 3.73 eV at a charge of −1. Counted from the valence-band top, the runs put the level (0/−1) at 1.81 eV.", "O₂ is taken as no richer than at 1000 K and 1 bar, and all else is at 0 K. No growth is in equilibrium with so unstable a crystal. Its own atoms' chemical potentials are on average 0.08 eV higher than those that are used, and one element's may be many times that, which would shift the formation energies, but not the levels.", "The remaining notes are on the crystal's structure and ground state.", "The crystal's relaxation moved far from the starting structure."]}, "run_times": {"this_property": ["Our DFT code, r²SCAN single point (6 atoms, 5×5×5 k-mesh): 5 s on 4 vCPUs (Intel Xeon).", "Our DFT code, HSE06 single point with band energies (6 atoms, 175 k-points, bands at 4 k-points): 43 s on 16 vCPUs (AMD EPYC).", "Our DFT code, r²SCAN single point with band energies (6 atoms, 200 k-points, bands at 4 k-points): 5 s on 4 vCPUs (Intel Xeon).", "Our DFT code, r²SCAN DFPT Γ-point phonons, permittivity and Born charges with their ground state (6 atoms, 7×7×7 k-mesh, further k-points of its own for the field's response): 22 s on 16 vCPUs (AMD EPYC).", "pydefect, finite-size charge corrections, 10 runs: 2 to 3 s each on 4 vCPUs (AMD EPYC), summing to 22 s.", "Our DFT code, r²SCAN single point, 4 runs (54 atoms, 1 k-point): from 19 s (charged cell) to 38 s (spin-polarised) on 4 vCPUs (Intel Xeon), summing to 99 s.", "Its runs, timed or not, include those on the perfect crystal, and any on an element, but not those behind its hull of competing phases."]}}